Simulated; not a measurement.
{"formula": "Ba4Y3F17", "space_group": "P1", "property": "electric field gradients and quadrupole couplings", "method": {"name": "r²SCAN", "program": "dft", "known_error": "In our tests on 74 crystals, 83 quadrupole couplings of various elements lay typically 10% from the measured ones, and within 25% four times in five, though small ones can be far off."}, "notes": ["The gradients are for atoms at rest. Vzz is the tensor's principal value of largest size. A coupling is the size of eQVzz/h, for the isotope's tabulated quadrupole moment Q (Stone, IAEA, INDC(NDS)-0833, 2021). A site's number counts its element's sites in the structure's order.", "The remaining notes are on the crystal's structure and ground state.", "The gap of a halide in r²SCAN is typically 25 to 35% too narrow, by our tests."], "caution": "Some of these results are doubtful; see the notes after them.", "structure": {"cell": {"a": 9.262, "b": 9.298, "c": 9.364, "alpha": 72.77, "beta": 72.89, "gamma": 73.03}, "sites": [["Ba", "1a", 0, 0, 0], ["Ba", "1a", 0.0436, 0.6224, 0.789], ["Ba", "1a", 0.1986, 0.946, 0.3699], ["Ba", "1a", 0.2551, 0.5731, 0.1712], ["Ba", "1a", 0.3695, 0.2018, 0.939], ["Ba", "1a", 0.4236, 0.8373, 0.7432], ["Ba", "1a", 0.5767, 0.1554, 0.326], ["Ba", "1a", 0.6225, 0.779, 0.1058], ["Y", "1a", 0.1273, 0.2757, 0.5906], ["Y", "1a", 0.4718, 0.4955, 0.5247], ["Y", "1a", 0.705, 0.4159, 0.8915], ["Y", "1a", 0.7896, 0.0673, 0.6622], ["Y", "1a", 0.8437, 0.7265, 0.4475], ["Y", "1a", 0.9232, 0.3529, 0.2218], ["F", "1a", 0.039, 0.0512, 0.6573], ["F", "1a", 0.0485, 0.8048, 0.2736], ["F", "1a", 0.0491, 0.5386, 0.5106], ["F", "1a", 0.0967, 0.1518, 0.1366], ["F", "1a", 0.1168, 0.2898, 0.3486], ["F", "1a", 0.1276, 0.4352, 0.0421], ["F", "1a", 0.1735, 0.7457, 0.9197], ["F", "1a", 0.2275, 0.1089, 0.7898], ["F", "1a", 0.2672, 0.3992, 0.6938], ["F", "1a", 0.2998, 0.7039, 0.603], ["F", "1a", 0.3184, 0.8872, 0.0508], ["F", "1a", 0.3258, 0.0735, 0.5096], ["F", "1a", 0.3481, 0.3783, 0.4202], ["F", "1a", 0.3964, 0.6702, 0.3207], ["F", "1a", 0.451, 0.0286, 0.1944], ["F", "1a", 0.4951, 0.3423, 0.0712], ["F", "1a", 0.5226, 0.4668, 0.7549], ["F", "1a", 0.5317, 0.6217, 0.9676], ["F", "1a", 0.574, 0.2377, 0.6006], ["F", "1a", 0.5813, 0.9778, 0.8302], ["F", "1a", 0.6162, 0.6732, 0.4708], ["F", "1a", 0.6628, 0.4302, 0.322], ["F", "1a", 0.6738, 0.9295, 0.5449], ["F", "1a", 0.723, 0.1769, 0.8693], ["F", "1a", 0.7639, 0.8993, 0.2404], ["F", "1a", 0.7685, 0.621, 0.7062], ["F", "1a", 0.8013, 0.2491, 0.1015], ["F", "1a", 0.8202, 0.5263, 0.0184], ["F", "1a", 0.862, 0.3116, 0.5866], ["F", "1a", 0.8573, 0.8729, 0.8736], ["F", "1a", 0.8661, 0.138, 0.3981], ["F", "1a", 0.9058, 0.5812, 0.2691], ["F", "1a", 0.9493, 0.8458, 0.5659], ["F", "1a", 0.9679, 0.3373, 0.8117]], "relaxed_in": "r²SCAN", "starting_structure": "a calculated one from the Materials Project"}, "values": {"sites": {"Ba1": {"Vzz_1e21_V_per_m2": 6.87, "asymmetry": 0.92, "Vzz_axis": "towards a neighbouring F", "isotope": "137Ba", "quadrupole_coupling_size_MHz": 39.2, "highest_NQR_line_MHz": 22.2}, "Ba2": {"Vzz_1e21_V_per_m2": 2.58, "asymmetry": 0.86, "Vzz_axis": "at 12° to its shortest bond (to F)", "isotope": "137Ba", "quadrupole_coupling_size_MHz": 14.7, "highest_NQR_line_MHz": 8.21}, "Ba3": {"Vzz_1e21_V_per_m2": 7.31, "asymmetry": 0.75, "Vzz_axis": "towards a neighbouring F", "isotope": "137Ba", "quadrupole_coupling_size_MHz": 41.7, "highest_NQR_line_MHz": 22.7}, "Ba4": {"Vzz_1e21_V_per_m2": 7.48, "asymmetry": 0.8, "Vzz_axis": "towards a neighbouring F", "isotope": "137Ba", "quadrupole_coupling_size_MHz": 42.7, "highest_NQR_line_MHz": 23.5}, "Ba5": {"Vzz_1e21_V_per_m2": -6.29, "asymmetry": 0.95, "Vzz_axis": "at 23° to its shortest bond (to F)", "isotope": "137Ba", "quadrupole_coupling_size_MHz": 35.9, "highest_NQR_line_MHz": 20.5}, "Ba6": {"Vzz_1e21_V_per_m2": 7.41, "asymmetry": 0.69, "Vzz_axis": "towards a neighbouring F", "isotope": "137Ba", "quadrupole_coupling_size_MHz": 42.3, "highest_NQR_line_MHz": 22.7}, "Ba7": {"Vzz_1e21_V_per_m2": 2.77, "asymmetry": 0.96, "Vzz_axis": "at 15° to its shortest bond (to F)", "isotope": "137Ba", "quadrupole_coupling_size_MHz": 15.8, "highest_NQR_line_MHz": 9.02}, "Ba8": {"Vzz_1e21_V_per_m2": 8.03, "asymmetry": 0.5, "Vzz_axis": "towards a neighbouring F", "isotope": "137Ba", "quadrupole_coupling_size_MHz": 45.8, "highest_NQR_line_MHz": 23.8}, "Y1": {"Vzz_1e21_V_per_m2": 4.52, "asymmetry": 0.55}, "Y2": {"Vzz_1e21_V_per_m2": 5.53, "asymmetry": 0.52}, "Y3": {"Vzz_1e21_V_per_m2": 6.94, "asymmetry": 0.37}, "Y4": {"Vzz_1e21_V_per_m2": 4.82, "asymmetry": 0.56}, "Y5": {"Vzz_1e21_V_per_m2": 5.53, "asymmetry": 0.37}, "Y6": {"Vzz_1e21_V_per_m2": 6.7, "asymmetry": 0.23}, "F1": {"Vzz_1e21_V_per_m2": -2.06, "asymmetry": 0.7}, "F2": {"Vzz_1e21_V_per_m2": 1.72, "asymmetry": 0.62}, "F3": {"Vzz_1e21_V_per_m2": 3.7, "asymmetry": 0.32}, "F4": {"Vzz_1e21_V_per_m2": 1.86, "asymmetry": 0.65}, "F5": {"Vzz_1e21_V_per_m2": 3.04, "asymmetry": 0.51}, "F6": {"Vzz_1e21_V_per_m2": 2.72, "asymmetry": 0.67}, "F7": {"Vzz_1e21_V_per_m2": -0.91, "asymmetry": 0.46}, "F8": {"Vzz_1e21_V_per_m2": 2.19, "asymmetry": 0.61}, "F9": {"Vzz_1e21_V_per_m2": 2.84, "asymmetry": 0.37}, "F10": {"Vzz_1e21_V_per_m2": 2.4, "asymmetry": 0.67}, "F11": {"Vzz_1e21_V_per_m2": -0.24, "asymmetry": 0.34}, "F12": {"Vzz_1e21_V_per_m2": 3.0, "asymmetry": 0.54}, "F13": {"Vzz_1e21_V_per_m2": 3.04, "asymmetry": 0.34}, "F14": {"Vzz_1e21_V_per_m2": 1.63, "asymmetry": 0.56}, "F15": {"Vzz_1e21_V_per_m2": -0.94, "asymmetry": 0.22}, "F16": {"Vzz_1e21_V_per_m2": 2.66, "asymmetry": 0.85}, "F17": {"Vzz_1e21_V_per_m2": 3.75, "asymmetry": 0.2}, "F18": {"Vzz_1e21_V_per_m2": 1.78, "asymmetry": 0.66}, "F19": {"Vzz_1e21_V_per_m2": 3.67, "asymmetry": 0.43}, "F20": {"Vzz_1e21_V_per_m2": 2.19, "asymmetry": 0.57}, "F21": {"Vzz_1e21_V_per_m2": 3.68, "asymmetry": 0.17}, "F22": {"Vzz_1e21_V_per_m2": 3.94, "asymmetry": 0.27}, "F23": {"Vzz_1e21_V_per_m2": 2.88, "asymmetry": 0.37}, "F24": {"Vzz_1e21_V_per_m2": 2.98, "asymmetry": 0.63}, "F25": {"Vzz_1e21_V_per_m2": 2.49, "asymmetry": 0.72}, "F26": {"Vzz_1e21_V_per_m2": 3.91, "asymmetry": 0.3}, "F27": {"Vzz_1e21_V_per_m2": 2.84, "asymmetry": 0.4}, "F28": {"Vzz_1e21_V_per_m2": 2.95, "asymmetry": 0.42}, "F29": {"Vzz_1e21_V_per_m2": 3.13, "asymmetry": 0.59}, "F30": {"Vzz_1e21_V_per_m2": 2.95, "asymmetry": 0.78}, "F31": {"Vzz_1e21_V_per_m2": 3.41, "asymmetry": 0.57}, "F32": {"Vzz_1e21_V_per_m2": 3.65, "asymmetry": 0.07}, "F33": {"Vzz_1e21_V_per_m2": 3.04, "asymmetry": 0.2}, "F34": {"Vzz_1e21_V_per_m2": 3.27, "asymmetry": 0.69}}}, "ground_state": {"method": "r²SCAN", "program": "dft", "energy_above_hull_meV_per_atom": 0, "magnetic_order": "none"}, "notes_on_the_results": {"notes": ["Where the asymmetry is near 1, Vzz's sign and axis say little."]}, "run_times": {"this_property": ["r²SCAN single point with electric field gradients (48 atoms, 4×4×4 k-mesh): 85 s on 16 vCPUs (Intel Xeon)."]}}